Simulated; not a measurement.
{"formula": "Tl3BiCl6", "space_group": "P4_2/m", "property": "refractive index and optical absorption", "method": {"name": "r²SCAN+rVV10 by independent particles, moved to HSE06's gap, without excitons, local fields, phonons or spin–orbit coupling", "program": "dft", "known_error": "In our tests on 54 crystals with direct gaps over 1.2 eV, it missed the refractive index measured below the gap by 3% on average, while Abbe numbers were about a quarter too high, and absorption near the edge was often only half the measured."}, "notes": ["If p, d or f levels of Tl and Bi form a band edge, spin–orbit coupling mixes them, which can brighten a weak or forbidden transition, though not one that parity forbids, and can shrink the spread between polarisations.", "The onsets share the error of HSE06's gap. In our tests on ten halides of Tl or Pb, HSE06 without spin–orbit coupling missed the measured gap by 0.3 eV on average, either way.", "In our tests on five halides of Tl or Pb, HSE06's gap with the coupling was 0.4 to 1.0 eV narrower than the measured one.", "The remaining notes are on the crystal's structure and ground state.", "Without spin–orbit coupling, the gap in r²SCAN+rVV10 of a compound of Pb, Bi or Po can be far wider than the real one, as it is in PbTe and Bi₂Te₃.", "With spin–orbit coupling a gap in r²SCAN+rVV10 is usually too narrow, so it needn't be nearer the real one than the gap without."], "caution": "Some of these results are doubtful; see the notes after them.", "structure": {"cell": {"a": 8.875, "c": 7.368}, "sites": [["Tl", "2a", 0, 0, 0], ["Tl", "4j", 0.4166, 0.2327, 0], ["Bi", "2c", 0, 0.5, 0], ["Cl", "4j", 0.2982, 0.5659, 0], ["Cl", "8k", 0.0676, 0.294, 0.2573]], "relaxed_in": "r²SCAN+rVV10", "starting_structure": "a calculated one from the Materials Project"}, "values": {"refractive_index_at_long_wavelengths": 2.16, "electronic_permittivity": 4.66, "refractive_index_at_589_nm": 2.25, "refractive_index_at_589_nm_by_polarisation": {"across c": 2.27, "along c": 2.23}, "birefringence_at_long_wavelengths": 0.033, "birefringence_at_589_nm": 0.036, "abbe_number": 16, "onset_of_direct_absorption_at_1_per_μm_eV": 3.77, "onset_above_band_gap_eV": 0.25, "onset_of_direct_absorption_at_10_per_μm_eV": 4.15, "direct_absorption_at_589_nm_per_μm": 0, "efficiency_of_an_ideal_solar_cell_0.5_μm_thick_by_direct_absorption_percent": 0.3}, "ground_state": {"method": "r²SCAN+rVV10", "program": "dft", "energy_above_hull_meV_per_atom": 11, "magnetic_order": "none"}, "notes_on_the_results": {"notes": ["Every transition is moved up by 0.42 eV, which makes the least direct gap 3.70 eV, as in HSE06. The band gap in HSE06 is 3.52 eV, and without phonons nothing is absorbed between the two.", "The transition across r²SCAN+rVV10's least direct gap, at Γ, is forbidden or nearly so: its Kane energy 2|p|²/m is under 0.01 eV. The first transition at that point whose mean Kane energy is 1 eV or more lies 0.06 eV higher.", "Some polarisation reaches 1 per μm at 3.74 eV, and at 4.00 eV all of them do, a spread of 0.27 eV. By axis, it is first reached at 4.00 eV across c and 3.74 eV along c.", "Up to 11 eV, the mean ε₂, smoothed by 0.1 eV, has a peak of 8.3 at 6.1 eV.", "Spin–orbit coupling, which is left out, narrows the least direct gap by 0.73 eV, and may move the onsets by as much. A solar cell's efficiency could be far from this one."]}, "run_times": {"this_property": ["HSE06 single point with band energies (20 atoms, 3×3×3 k-mesh, bands at 6 k-points): 39 s on 16 vCPUs (AMD EPYC).", "r²SCAN+rVV10 single point with independent-particle optics, 2 runs (20 atoms, 36 k-points): 39 s (1 k-point for the optics, 44 empty bands) and 11 min (103 empty bands, k·p interpolation between the k-points) on 4 vCPUs (AMD EPYC).", "Together these used 56 vCPU-minutes."]}}